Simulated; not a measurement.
{"formula": "Li2SrTa2O7", "space_group": "Cmcm", "property": "Bader charges", "method": {"name": "r²SCAN, with Bader's analysis of the density", "program": "our DFT code", "known_error": "In our tests on over 100 crystals, our DFT code's and VASP's mean charges of an element differed by 0.01 e in the median, and by about 0.3 e at most, in perchlorates, where our DFT code's match a calculation with all the electrons."}, "notes": ["Sites are numbered by element in the order of the structure's list, and are given only where an element's atoms differ by 0.05 e or more.", "A Bader charge is not an oxidation state: in a salt it's usually smaller, and in an alloy it also counts how the atoms share the space.", "Our own script averages the atoms' charges, and gives any maximum of the density on a bond between two like atoms of a non-metal or metalloid to those atoms.", "The values leave out spin–orbit coupling.", "The remaining notes are on the crystal's structure and ground state.", "The gap in r²SCAN is typically 20 to 30% too narrow, by our tests."], "values": {"mean_charges_e": {"Li": 0.91, "Sr": 1.63, "Ta": 3.02, "O": -1.36}, "charges_of_unlike_sites_e": {"O1": -1.4, "O2": -1.34, "O3": -1.34, "O4": -1.37}, "mean_basin_volumes_Å3": {"Li": 3.1, "Sr": 15.3, "Ta": 9.0, "O": 14.5}}, "structure": {"cell": {"a": 18.1, "b": 5.586, "c": 5.576}, "sites": [["Li", "8e", 0.24, 0, 0], ["Sr", "4c", 0, 0.2449, 0.25], ["Ta", "8g", 0.1155, 0.7463, 0.25], ["O", "4c", 0, 0.7911, 0.25], ["O", "8e", 0.115, 0, 0], ["O", "8e", 0.4044, 0, 0], ["O", "8g", 0.2182, 0.7202, 0.25]], "relaxed_in": "r²SCAN", "starting_structure": "a calculated one from the Materials Project"}, "ground_state": {"method": "r²SCAN", "program": "our DFT code", "energy_above_hull_meV_per_atom": 0, "magnetic_order": "none"}, "run_times": {"this_property": ["Our DFT code, r²SCAN single point with Bader charges (24 atoms, 128 k-points): 36 s on 4 vCPUs (AMD EPYC)."]}}